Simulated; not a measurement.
{"formula": "CoCl2", "space_group": "R-3m", "property": "each d shell's own U and V, and the gap and moments with them", "method": {"name": "linear response for U and V, starting from the crystal as relaxed in r²SCAN+U+rVV10 (U = 2.3 eV on Co)", "program": "dft", "settings": {"element": "Co"}, "run_in": "PBEsol+U+V", "as_run": ["The DFT code calculated U and V by linear response in PBEsol, in the ground state's magnetic order and with no atom moved, and repeated that until they were self-consistent."], "by_quantity": ["band gap, spin moment of Co: PBEsol with its own U and V"], "in_general": "U, the repulsion within a d shell, and V, that with the ligands' p shells, come from their occupations' response to shifted levels, self-consistently in PBEsol, on the ground state's structure and magnetic order. A U belongs to its functional and orbitals, here the 2+ ions'. Gaps missed measured ones by 0.7 eV on average. A 3d oxide's valence top can be falsely O p, as in LiCoO₂. The DFT code calculates the states, their responses and each U and V. Our own scripts take means, gaps and orbitals' shares from its outputs, and the middle of any V that it gives only as a range.", "caveats": ["U and V are calculated, but the orbitals on which they act were chosen here partly for giving gaps nearer to some measured ones, perhaps including this crystal's."]}, "notes": ["The DFT code calculated U and V by linear response in PBEsol, in the ground state's magnetic order and with no atom moved, and repeated that until they were self-consistent."], "structure": {"cell": {"a": 3.555, "c": 17.177}, "sites": [["Co", "3a", 0, 0, 0], ["Cl", "6c", 0, 0, 0.2559]], "relaxed_in": "r²SCAN+U+rVV10 (U = 2.3 eV on Co)", "starting_structure": "a measured one from the Crystallography Open Database"}, "values": {"mean_U_by_linear_response_in_eV": 6.05, "mean_V_to_the_ligands_by_linear_response_in_eV": 0.1, "band_gap_by_PBEsol+U+V_in_eV": 3.76, "largest_moment_of_an_atom_by_PBEsol+U+V_in_μB": 2.68, "d_share_of_the_valence-band_top_by_PBEsol+U+V_in_%": 10}, "notes_on_the_results": {"notes": ["U: Co 6.05 eV. V: Co–Cl 0.10 eV at 2.45 Å.", "Raising the d levels of one Co atom drives electrons out of its shell at 0.0827 per eV with the potential held, and at 0.0538 once the other electrons have responded. U is roughly the difference of those two rates' reciprocals.", "Occupations of the natural d orbitals, out of 1: Co, 7.22 electrons, majority 1.00 × 5 and minority 0.99 × 2, 0.12 × 2, 0.02.", "Band gap: U and V give 3.76 eV, the same U alone gives 3.74 eV, and plain PBEsol gives 0.10 eV.", "Moments within atomic spheres, with U and V, with the same U alone and with neither, in turn: Co 2.68, 2.69 and 2.49 μB.", "Within 0.3 eV of the k-mesh's band edges, the valence band is 90% Cl p and 10% Co d, and the conduction band 92% Co d and 4% Cl p. Here d is counted on the 2+ ions' orbitals."]}, "run_times": {"this_calculation": ["PBEsol+U+V self-consistent Hubbard parameters by DFPT with ground states and bands (6 atoms, 16 k-points, 16-point q-mesh, spin-polarised): 1.9 min on 4 vCPUs (Intel Xeon)."]}}